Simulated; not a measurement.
{"formula": "Co3CrSe4", "space_group": "P-43m", "property": "dielectric response", "method": {"name": "r²SCAN+U (U = 2.3 eV on Co and 1 eV on Cr) finite displacements for the vibrations and the Born charges, by forces and Berry phases, and HSE06 perturbation theory for the electronic permittivity, at 0 K, in its magnetic order", "program": "dft", "known_error": "In our tests of this method on magnetic insulators in which HSE06 gave a value, most of them with a U, the electronic permittivity was typically 5% from the measured one (12 crystals, whose mean errors reached 10%), and the static one typically 7% (15, many measured at room temperature, whose mean errors reached 21%)."}, "notes": ["Perturbation theory here doesn't take r²SCAN with spin, so the electronic permittivity is HSE06's, on the same structure.", "The indices and the reflectance, at normal incidence, hold well below the gap and above the vibrations, and the polarisability is by Clausius and Mossotti's relation. A single permittivity is a mean over directions, and the single index and the reflectance follow from the mean electronic permittivity. The principal indices are listed lowest first, and the birefringence is their spread.", "Tensors have x along a and y in the plane of a and b.", "The listed frequencies are harmonic, at Γ and transverse, with each degenerate set given once. Stability away from Γ wasn't calculated.", "The static permittivity is for a cell that keeps its shape, so it leaves out any part from a piezoelectric strain.", "The remaining notes are on the crystal's structure and ground state.", "r²SCAN's large moments can open a gap in a chalcogenide or pnictide of Fe, Co or Ni that is really a metal, as FeSe is, though a real gap may also be over twice as wide.", "r²SCAN can choose the wrong magnetic order, or give one to a crystal that really has none.", "r²SCAN puts the magnetic metals Cr, Fe and Co too low in energy beside many of their compounds, so this crystal's energy above the hull may be too high."], "caution": "Some of these results are doubtful; see the notes after them.", "values": {"static_permittivity": 12.8, "electronic_permittivity": 8.22, "ionic_permittivity": 4.62, "refractive_index": 2.87, "principal_refractive_indices": [2.618, 2.717, 3.227], "birefringence": 0.61, "reflectance_below_the_gap": 0.233, "electronic_polarisability_Å3_per_formula_unit": 31.3, "static_permittivity_tensor": [[20.5, 0, 1.45], [0, 9.66, 0], [1.45, 0, 8.38]], "electronic_permittivity_tensor": [[10.3, 0, 0.51], [0, 7.38, 0], [0.51, 0, 6.93]], "born_charges_e": [{"site": "Co1", "mean": 1.47, "tensor": [[1.2, -0.37, -0.04], [-0.04, 1.7, 0.67], [-0.09, 0.48, 1.51]]}, {"site": "Co2", "mean": 1.68, "tensor": [[1.3, 0.17, -0.23], [-0.06, 2.0, 0.88], [-0.02, 0.73, 1.74]]}, {"site": "Co3", "mean": 1.99, "tensor": [[4.12, -0.87, -0.82], [-0.3, 0.87, 0], [0.17, -0.19, 0.98]]}, {"site": "Cr", "mean": 1.91, "tensor": [[3.2, 0.3, 0.34], [0.32, 1.66, 0.13], [0.41, 0.1, 0.86]]}, {"site": "Se1", "mean": -1.8, "tensor": [[-2.53, 0.41, 0.88], [-0.13, -2.16, 0.12], [0.61, -0.09, -0.7]]}, {"site": "Se2", "mean": -1.81, "tensor": [[-2.61, -0.06, -0.39], [0.09, -1.41, -0.12], [-0.06, 0.1, -1.41]]}, {"site": "Se3", "mean": -1.59, "tensor": [[-2.13, -0.93, -0.36], [-0.27, -1.2, -0.37], [-0.54, 0.21, -1.43]]}, {"site": "Se4", "mean": -1.85, "tensor": [[-2.54, 0.04, 0.62], [0.24, -1.47, 0.46], [-0.47, -0.42, -1.55]]}], "infrared_active_frequencies_cm-1": [38, 64, 71, 72, 74, 74, 78, 78, 81, 84, 103, 112, 119, 121, 124, 137, 139, 153, 160, 163, 164, 171, 174, 175, 181, 184, 188, 190, 200, 207, 209, 212, 218, 219, 221, 225, 225, 228, 233, 257, 259, 265, 279, 287, 291], "permittivity_that_each_adds": [0.02, 0.01, 0.01, 0.0, 0.0, 0.35, 0.0, 0.08, 0.01, 0.14, 0.99, 0.02, 0.03, 0.02, 0.02, 0.28, 0.0, 0.52, 0.04, 0.06, 0.01, 0.07, 0.02, 0.01, 0.07, 0.0, 0.0, 0.08, 0.11, 0.15, 0.1, 0.01, 0.02, 0.02, 0.67, 0.0, 0.12, 0.17, 0.33, 0.01, 0.0, 0.01, 0.02, 0.0, 0.02], "other_optical_frequencies_cm-1": [], "highest_polar_longitudinal_frequency_cm-1": 294}, "structure": {"cell": {"a": 5.505}, "sites": [["Co", "3c", 0, 0.5, 0.5], ["Cr", "1b", 0.5, 0.5, 0.5], ["Se", "4e", 0.2465, 0.2465, 0.2465]], "relaxed_in": "r²SCAN", "starting_structure": "a calculated one from the Alexandria database"}, "ground_state": {"method": "r²SCAN", "program": "dft", "energy_above_hull_meV_per_atom": 123, "magnetic_order": "antiferromagnetic"}, "notes_on_the_results": {"notes": ["In r²SCAN the gap is under 0.3 eV, so the crystal was relaxed again in r²SCAN+U, with a U of 2.3 eV on Co and 1 eV on Cr. These results are for that crystal, and the structure that is given is the one from which it began. The new cell is 11.2% larger, with the space group Pc, and its gap on the k-mesh is 0.36 eV. Any axes, sites and symmetries in these results are that group's.", "Of the 4.62 that the ions add to the mean permittivity, 0.99 comes from the vibration at 103 cm⁻¹ (kinetic energy 64% Se and 30% Cr), 0.67 from that at 221 cm⁻¹ (59% Co and 38% Se) and 0.52 from that at 153 cm⁻¹ (43% Co, 43% Se and 14% Cr). The lowest vibration that adds 0.1 or more is at 74 cm⁻¹ (54% Se and 42% Co), and adds 0.35. The polar vibrations' mean frequency, weighted by what each adds and taken over inverse squares, is 127 cm⁻¹. That leaves out those under 74 cm⁻¹, which together add only 0.04.", "The lowest optical vibration's kinetic energy is 57% Se and 43% Co, and the highest one's 59% Cr, 25% Se and 16% Co.", "In r²SCAN+U the crystal relaxed again into space group Cm, with a volume 11% larger than the given structure's. So the given structure's own values may differ.", "Where the gap without exact exchange is narrow or closed, as it is here, HSE06's electronic permittivity can be far off.", "A comparison in PBEsol, with a U of 3.32 eV on Co and 2.8 eV on Cr, on the crystal relaxed again, gave no result. In PBEsol+U the gap is only 0.08 eV, under our limit of 0.1 eV, below which the response to a field may not be converged. That relaxation, and any run in PBEsol with phonons or Berry phases, count in this record's times, but not in its values.", "The remaining notes are on the crystal's structure and ground state.", "In its magnetic order, a distortion strains the crystal by up to 2.1% and shifts atoms by up to 0.05 Å, which is averaged out in the structure that is given."]}, "run_times": {"this_property": ["r²SCAN+U single point, 6 runs (16 atoms, spin-polarised): from 47 s to 2.2 min (both of those: 24 k-points) on 4 vCPUs (Intel Xeon), summing to 7.7 min.", "r²SCAN+U single point (16 atoms, 128 k-points, spin-polarised): 2.4 min on 16 vCPUs (Intel Xeon).", "r²SCAN+U search for the lowest filling of the orbitals, 3 runs (16 atoms, 12 k-points, spin-polarised, light settings): 2.4 to 8.7 min each on 4 vCPUs (Intel Xeon), summing to 16 min.", "r²SCAN+U relaxation, 4 runs (16 atoms, spin-polarised): from 81 s (112 k-points, 2 steps) to 2.9 min (54 k-points, 5 steps) on 16 vCPUs (Intel Xeon), summing to 7.2 min.", "r²SCAN+U single point with band energies, 2 runs (16 atoms, 112 k-points, spin-polarised): 81 s (bands at 59 k-points) and 4.6 min (bands at 199 k-points) on 16 vCPUs (Intel Xeon).", "r²SCAN+U finite-difference Γ-point phonons with their ground state (16 atoms, 112 k-points, spin-polarised): 2.7 h on 16 vCPUs (Intel Xeon).", "r²SCAN+U single point with Berry-phase polarisation, 49 runs (16 atoms, 175 k-points, spin-polarised): 2.0 to 4.5 min each on 16 vCPUs (Intel Xeon), summing to 2.7 h.", "HSE06 single point (16 atoms, 24 k-points, spin-polarised): 42 min on 16 vCPUs (Intel Xeon).", "HSE06 DFPT permittivity and Born charges with their ground state (16 atoms, 24 k-points, further k-points of its own for the field's response, spin-polarised): 72 min on 32 vCPUs (Intel Xeon).", "PBEsol+U single point, 4 runs (16 atoms, spin-polarised): from 29 s (16 k-points, light settings) to 78 s (24 k-points) on 4 vCPUs (Intel Xeon), summing to 3.4 min.", "PBEsol+U single point (16 atoms, 128 k-points, spin-polarised): 2.3 min on 16 vCPUs (Intel Xeon).", "PBEsol+U search for the lowest filling of the orbitals, 2 runs (16 atoms, 12 k-points, spin-polarised, light settings): 1.8 to 2.8 min each on 4 vCPUs (Intel Xeon).", "PBEsol+U relaxation, 2 runs (16 atoms, spin-polarised): 1.9 min (54 k-points, 9 steps) and 2.1 min (270 k-points, 2 steps) on 16 vCPUs (Intel Xeon).", "PBEsol+U single point with band energies, 3 runs (16 atoms, 270 k-points, spin-polarised): from 2.7 min (bands at 30 k-points) to 4.8 min (bands at 336 k-points) on 16 vCPUs (Intel Xeon), summing to 11 min.", "Together these used 146 vCPU-hours."]}}